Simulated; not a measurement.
{"formula": "Mn24Co5", "space_group": "P1", "property": "magnetic ground state among collinear orders", "method": {"name": "r²SCAN", "program": "dft", "known_error": "On metals of V to Ni other than oxides and halides in our tests, it told rightly whether a magnet has a net moment or is an antiferromagnet in 82 of 96, made strong magnets' net moments 14% too large on average, and gave moments to 13 of 22 that have no magnetic order. Its competing phases and elements may have used any of our builds. Put on one zero, their energies agreed within 0.13 meV per atom in nine of ten, but about one magnetic run in fifty ended in another state."}, "notes": ["The moments are spins alone, and a site's is that within a sphere whose radius is about 0.4 of its atom's shortest bond.", "A label such as Mn20 counts that element's sites, in the structure's order.", "r²SCAN puts the magnetic metals Cr, Fe and Co too low in energy beside many of their compounds, so one that has been made can seem unstable, most of all where that element is among its competing phases.", "Plain r²SCAN's moments in the antiferromagnetic metals that we tested were about right where the measured ones are large, but 1 to 2 μB too high where those are about 2 μB or less. Plain r²SCAN also gives moments, small or large, to many metals that have no magnetic order.", "r²SCAN's large moments on Mn made several metals' volumes over 5% too large in our tests."], "caution": "Some of these results are doubtful; see the notes after them.", "structure": {"cell": {"a": 7.912, "b": 7.917, "c": 7.974, "alpha": 109.01, "beta": 108.79, "gamma": 109.96}, "sites": [["Mn", "1a", 0, 0, 0], ["Mn", "1a", 0.0001, 0.3684, 0.6377], ["Mn", "1a", 0.0117, 0.5617, 0.2012], ["Mn", "1a", 0.1873, 0.9688, 0.327], ["Mn", "1a", 0.1895, 0.6772, 0.605], ["Mn", "1a", 0.1887, 0.9977, 0.8124], ["Mn", "1a", 0.1924, 0.1857, 0.6436], ["Mn", "1a", 0.3678, 0.725, 0.3621], ["Mn", "1a", 0.3718, 0.1922, 0.2034], ["Mn", "1a", 0.3889, 0.5645, 0.8366], ["Mn", "1a", 0.4714, 0.039, 0.6843], ["Mn", "1a", 0.5039, 0.3606, 0.6033], ["Mn", "1a", 0.5068, 0.9846, 0.0116], ["Mn", "1a", 0.5622, 0.7385, 0.176], ["Mn", "1a", 0.5648, 0.5474, 0.3786], ["Mn", "1a", 0.5884, 0.083, 0.4089], ["Mn", "1a", 0.5896, 0.7612, 0.7192], ["Mn", "1a", 0.7919, 0.3714, 0.3256], ["Mn", "1a", 0.8005, 0.6761, 0.0032], ["Mn", "1a", 0.8132, 0.3513, 0.8074], ["Mn", "1a", 0.8372, 0.1885, 0.0135], ["Mn", "1a", 0.8741, 0.0533, 0.2935], ["Mn", "1a", 0.8762, 0.6512, 0.6893], ["Mn", "1a", 0.9027, 0.7695, 0.4098], ["Co", "1a", 0.1798, 0.3662, 0.3555], ["Co", "1a", 0.1886, 0.7195, 0.0021], ["Co", "1a", 0.1943, 0.3685, 0.0086], ["Co", "1a", 0.5442, 0.3663, 0.0044], ["Co", "1a", 0.839, 0.0073, 0.656]], "relaxed_in": "r²SCAN", "starting_structure": "a calculated one from the Alexandria database"}, "values": {"magnetic_order": "antiferromagnetic", "kind_of_order_is_decided_in_this_method": true, "net_moment_μB_per_formula_unit": 0.0, "site_moments_μB": {"Mn20": [3.13, -3.13], "Mn9": [3.16, -3.16], "Mn2": [3.17, -3.17], "Mn15": [3.18, -3.18], "Mn21": [3.1, -3.1], "Mn14": [3.04, -3.04], "Mn1": [3.12, -3.12], "Mn10": [3.07, -3.07], "Mn3": [3.23, -3.23], "Mn7": [3.1, -3.1], "Mn8": [3.12, -3.12], "Mn6": [3.23, -3.23], "Mn12": [3.53, -3.53], "Mn16": [3.58, -3.58], "Mn18": [3.49, -3.49], "Mn23": [3.46, -3.46], "Mn13": [3.47, -3.47], "Mn22": [3.4, -3.4], "Mn19": [3.41, -3.41], "Mn17": [3.41, -3.41], "Mn24": [3.36, -3.36], "Mn4": [3.53, -3.53], "Mn11": [3.56, -3.56], "Mn5": [3.4, -3.4], "Co3": [1.84, -1.84], "Co4": [1.86, -1.86], "Co2": [1.85, -1.85], "Co1": [1.79, -1.79], "Co5": [1.78, -1.78]}, "list_of_orders": [{"order": "the ground state's order (spins opposed in all of the Mn–Mn pairs at 2.29 Å, 2/3 at 2.47 Å, all at 2.52 Å and 1/6 of the Co–Mn pairs at 2.63 Å)", "energy_meV_per_magnetic_atom": -334}, {"order": "spins opposed in all of the Mn–Mn pairs at 2.29 Å, 2/3 at 2.47 Å, all at 2.52 Å and 2/3 of the Co–Mn pairs at 2.63 Å", "energy_meV_per_magnetic_atom": -295}, {"order": "spins opposed in 2/3 of the Mn–Mn pairs at 2.29 Å, 2/3 at 2.47 Å, all at 2.52 Å and all of the Co–Mn pairs at 2.63 Å", "energy_meV_per_magnetic_atom": -250}, {"order": "parallel spins", "energy_meV_per_magnetic_atom": 0}]}, "ground_state": {"method": "r²SCAN", "program": "dft", "energy_above_hull_meV_per_atom": 201}, "notes_on_the_results": {"notes": ["By their coarse meshes of k-points, the list's energies can be several meV off.", "The crystal's structure is within 0.1 Å of space group C2.", "The crystal's relaxation began in space group I-43m with 29 atoms in the primitive cell, and didn't keep that symmetry.", "Spins are opposed in all of the Mn10–Mn14 pairs at 2.23 Å and in all of the Mn1–Mn21 pairs at 2.28 Å.", "This is the lowest state found from 102 collinear starts. The list's distances and energies, per Mn or Co atom, are from rougher runs with fewer k-points, on one structure close to the final one. With the two compared states relaxed and with the full k-points, this state lies 142 meV per Mn or Co atom below the state that parallel spins led to. Some spins of a parallel start turned over by themselves, so there is no relaxed parallel state to compare with. The list leaves out further states, from −234 up.", "By our own fit to the orders' energies, the couplings compete. So a non-collinear order, which this search leaves out, is likely to be lower."]}}